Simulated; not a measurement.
{"formula": "TaWTe4", "space_group": "Pmn2_1", "property": "relaxed structure and formation energy", "method": {"name": "r²SCAN+rVV10", "program": "dft", "known_error": "On layered crystals in our tests, it missed measured formation enthalpies by 0.08 eV per atom and volumes by 1.9% on average. Its competing phases and elements may have used any of our builds. Put on one zero, their energies agreed within 0.13 meV per atom in nine of ten, but about one magnetic run in fifty ended in another state."}, "notes": ["A learned potential took the relaxation's first steps, and DFT finished it. No distortion of lower symmetry was looked for, except any that an order of spins or orbitals brings, so the crystal may be unstable against one.", "The values with spin–orbit coupling rest on a further run, with no atom moved. All the others leave it out.", "The hull is built from a list of measured and predicted phases of these elements, in the same method. Most of those were relaxed by a learned potential and then loosely by DFT, which in a few left the potential's cell as it was.", "In our tests the cohesive energies of 22 transition metals missed by 0.4 eV per atom on average, and a compound carries its elements' errors in proportion.", "The states at the Fermi level are averaged over about 0.1 eV.", "A label such as Te1 counts that element's sites, in the structure's order.", "The formation energy is relative to bcc Ta, bcc W and trigonal Te."], "values": {"formation_energy_eV_per_atom": -0.262, "energy_above_hull_meV_per_atom": 9, "cohesive_energy_eV_per_atom": 4.72, "band_gap_eV": 0.0, "states_at_fermi_level_per_eV_per_atom": 0.37, "unenhanced_sommerfeld_coefficient_mJ_per_K2_per_mol_of_atoms": 0.88, "density_g_per_cm3": 9.28, "volume_Å3_per_atom": 26.1, "magnetic_order": "none", "formation_energy_with_spin_orbit_eV_per_atom": -0.256, "band_gap_with_spin_orbit_eV": 0.0, "states_at_fermi_level_with_spin_orbit_per_eV_per_atom": 0.36, "dimensions_of_bonding": 2, "is_polar": true, "nearest_neighbours_Å": {"W–Te": 2.72, "Ta–Te": 2.76}, "neighbours": {"Ta": "6 Te (3 at 2.76, 2 at 2.84 and 1 at 2.90 Å), 2 W at 2.92 Å and 2 Ta at 3.54 Å [TaTe₆ octahedron, angles 74 to 115°]", "W": "6 Te at 2.72 to 2.84 Å and 2 Ta at 2.92 Å [WTe₆ octahedron, angles 75 to 117°]", "Te1": "1 W at 2.84 Å and 2 Ta at 2.84 Å", "Te2": "2 W at 2.72 Å and 1 Ta at 2.76 Å", "Te3": "2 W at 2.80 Å and 1 Ta at 2.90 Å", "Te4": "1 W at 2.74 Å and 2 Ta at 2.76 Å"}, "shortest_distances_of_other_pairs_Å": {"W–W": 3.54}, "lowest_mixture_of_other_formulas": [{"formula": "TaTe2", "space_group": "C2/m", "share_of_atoms": 0.5, "formation_energy_eV_per_atom": -0.428, "structure_is_from": "the Materials Project"}, {"formula": "WTe2", "space_group": "Pmn2_1", "share_of_atoms": 0.5, "formation_energy_eV_per_atom": -0.115, "structure_is_from": "the Materials Project"}], "energy_above_that_mixture_meV_per_atom": 9}, "structure": {"cell": {"a": 3.54, "b": 6.484, "c": 13.645}, "sites": [["Ta", "2a", 0, 0.0615, 0], ["W", "2a", 0, 0.5813, 0.4868], ["Te", "2a", 0, 0.193, 0.3905], ["Te", "2a", 0, 0.3256, 0.8417], ["Te", "2a", 0, 0.6623, 0.0961], ["Te", "2a", 0, 0.8358, 0.6471]], "relaxed_in": "r²SCAN+rVV10", "before_relaxation": {"source": "a calculated one, made by putting other elements into a structure from the Materials Project or the Crystallography Open Database and relaxing it with the learned potential PET-OMat", "space_group": "Pmn2_1", "cell": {"a": 3.417, "b": 6.552, "c": 14.908}, "sites": [["Ta", "2a", 0, 0.09, 0], ["W", "2a", 0, 0.5531, 0.4884], ["Te", "2a", 0, 0.1677, 0.3932], ["Te", "2a", 0, 0.3482, 0.8514], ["Te", "2a", 0, 0.6958, 0.0933], ["Te", "2a", 0, 0.7968, 0.6398]]}}, "notes_on_the_results": {"notes": ["Through its 6 Te, Ta shares edges with 2 Ta and 4 W. Through its 6 Te, W shares edges with 4 Ta and 2 W.", "The strongest bonds, judged by their lengths, form layers, and the shortest contact between those is Te–Te at 3.77 Å.", "Another structure of this formula, one from Alexandria in space group Cm, lies 2 meV per atom above the crystal, which counts as a tie, and has nearly the same volume.", "No lower state came from starting with parallel or opposed spins."]}, "run_times": {"relaxation_and_ground_state": ["r²SCAN+rVV10 single point, 12 runs: from 15 s (12 atoms, 30 k-points, spin-polarised) to 3.1 min (24 atoms, 75 k-points, spin-polarised, light settings) on 4 vCPUs, summing to 13 min.", "r²SCAN+rVV10 relaxation, 2 runs (12 atoms): 59 s (288 k-points, 4 steps) and 77 s (112 k-points, 11 steps) on 4 vCPUs (AMD EPYC 9R45).", "r²SCAN+rVV10 single point with band energies (12 atoms, 144 k-points, bands at 156 k-points): 30 s on 16 vCPUs (AMD EPYC).", "r²SCAN+rVV10 single point with density of states (12 atoms, 64 k-points, 512-point k-mesh for the density of states): 18 s on 16 vCPUs (Intel Xeon).", "r²SCAN+rVV10+SOC single point with density of states (12 atoms, 64 k-points, 512-point k-mesh for the density of states): 59 s on 16 vCPUs (Intel Xeon).", "Together these used 91 vCPU-minutes."]}}